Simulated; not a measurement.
{"formula": "Y2TiNbGe2", "space_group": "P-4m2", "property": "relaxed structure and formation energy", "method": {"name": "r²SCAN", "program": "dft", "known_error": "On alloys and other crystals with few anions or none in our tests, it missed measured formation enthalpies by 0.05 eV per atom and volumes by 1.5% on average. Its competing phases and elements may have used one too. Put on one zero, their energies agreed within 0.13 meV per atom in nine of ten, but about one magnetic run in fifty ended in another state."}, "notes": ["A learned potential took the relaxation's first steps, and DFT finished it. No distortion of lower symmetry was looked for, except any that an order of spins or orbitals brings, so the crystal may be unstable against one.", "The hull is built from a list of measured and predicted phases of these elements, in the same method. Most of those were relaxed by a learned potential and then loosely by DFT, which in a few left the potential's cell as it was.", "In our tests the cohesive energies of 22 transition metals missed by 0.4 eV per atom on average, and a compound carries its elements' errors in proportion.", "The states at the Fermi level are averaged over about 0.1 eV.", "Our list of phases has no other structure of this formula, so none was compared.", "r²SCAN can give a metal moments that are too large, or that the real one lacks, and can choose the wrong order."], "values": {"formation_energy_eV_per_atom": -0.773, "energy_above_hull_meV_per_atom": 12, "cohesive_energy_eV_per_atom": 5.29, "band_gap_eV": 0.0, "states_at_fermi_level_per_eV_per_atom": 0.49, "unenhanced_sommerfeld_coefficient_mJ_per_K2_per_mol_of_atoms": 1.15, "density_g_per_cm3": 6.1, "volume_Å3_per_atom": 21.06, "magnetic_order": "antiferromagnetic", "kind_of_order_is_decided_in_this_method": true, "net_moment_μB_per_formula_unit": 0.0, "dimensions_of_bonding": 3, "is_polar": false, "nearest_neighbours_Å": {"Nb–Ge": 2.76, "Ti–Ge": 2.76, "Y–Ge": 2.96}, "neighbours": {"Y": "5 Ge (4 at 2.96 and 1 at 3.20 Å), 2 Ti at 3.38 Å, 2 Nb at 3.38 Å and 4 Y at 3.71 Å", "Ti": "4 Ge at 2.76 Å, 4 Nb at 2.84 Å and 4 Y at 3.38 Å", "Nb": "4 Ge at 2.76 Å, 4 Ti at 2.84 Å and 4 Y at 3.38 Å", "Ge": "2 Ti at 2.76 Å, 2 Nb at 2.76 Å and 5 Y (4 at 2.96 and 1 at 3.20 Å)"}, "lowest_mixture_of_other_formulas": [{"formula": "YNbGe", "space_group": "P4/nmm", "share_of_atoms": 0.5, "formation_energy_eV_per_atom": -0.755, "structure_is_from": "OQMD"}, {"formula": "YTiGe", "space_group": "P4/nmm", "share_of_atoms": 0.5, "formation_energy_eV_per_atom": -0.813, "structure_is_from": "the Materials Project"}], "energy_above_that_mixture_meV_per_atom": 12}, "structure": {"cell": {"a": 4.023, "c": 7.807}, "sites": [["Y", "2g", 0, 0.5, 0.3474], ["Ti", "1a", 0, 0, 0], ["Nb", "1b", 0.5, 0.5, 0], ["Ge", "2g", 0, 0.5, 0.7574]], "relaxed_in": "r²SCAN", "before_relaxation": {"source": "a calculated one from the Open Quantum Materials Database", "space_group": "P-4m2", "cell": {"a": 4.033, "c": 7.817}, "sites": [["Y", "2g", 0, 0.5, 0.3494], ["Ti", "1a", 0, 0, 0], ["Nb", "1b", 0.5, 0.5, 0], ["Ge", "2g", 0, 0.5, 0.7553]]}}, "notes_on_the_results": {"notes": ["The formation energy is relative to hcp Y (ferromagnetic in r²SCAN, unlike the real metal; the moments lower it by about 40 meV per atom), ω-Ti (lower in r²SCAN than its usual form), bcc Nb and diamond Ge."]}, "run_times": {"relaxation_and_ground_state": ["The learned potential PET-MAD, first guess at the structure, which DFT may not use (6 atoms): 13 s on 4 vCPUs (AMD EPYC).", "r²SCAN single point, 9 runs: from 9 s (6 atoms, 384 k-points, light settings) to 58 s (12 atoms, 196 k-points, spin-polarised, light settings) on 4 vCPUs (AMD EPYC), summing to 4.5 min.", "r²SCAN single point, 3 runs (12 atoms, spin-polarised): from 27 s (392 k-points) to 92 s (192 k-points, light settings) on 16 vCPUs (AMD EPYC), summing to 2.5 min.", "r²SCAN relaxation, 2 runs (spin-polarised): 16 s (6 atoms, 294 k-points, 5 steps) and 39 s (12 atoms, 392 k-points, 4 steps) on 16 vCPUs (AMD EPYC).", "r²SCAN single point with band energies (12 atoms, 392 k-points, bands at 103 k-points, spin-polarised): 51 s on 16 vCPUs (AMD EPYC).", "Together these used 86 vCPU-minutes."]}}